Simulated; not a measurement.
{"formula": "GdFe3(BO3)4", "space_group": "R32", "property": "relaxed structure and ground state", "method": {"name": "AM05", "program": "VASP 6.6.1", "in_general": "The crystal is relaxed with density functional theory in VASP, a plane-wave PAW code, using AM05, a GGA functional, with spin. DFT starts from a learned potential's guess (PET-MAD or PET-OMat) where that lies near the starting structure, and from the starting structure too where the guess goes far. A few collinear magnetic orders are tried wherever a moment survives, and the relaxation keeps the starting symmetry unless such an order lowers it. All this is at 0 K, for perfectly ordered crystals, without zero-point energy, spin–orbit coupling, a Hubbard U or long-range dispersion forces. VASP gives the energies, forces and stresses, and our own optimiser moves the atoms and the cell, with the stress corrected for the finite cutoff."}, "structure": {"cell": {"a": 9.562, "c": 7.579}, "sites": [["Gd", "3a", 0, 0, 0], ["Fe", "9d", 0.5489, 0, 0], ["B", "3b", 0, 0, 0.5], ["B", "9e", 0.4492, 0, 0.5], ["O", "9e", 0.5933, 0, 0.5], ["O", "9e", 0.8556, 0, 0.5], ["O", "18f", 0.024, 0.2107, 0.1826]], "relaxed_in": "AM05", "starting_structure": "a measured one from the Crystallography Open Database", "before_relaxation": {"space_group": "R32", "cell": {"a": 9.52, "c": 7.544}, "sites": [["Gd", "3a", 0, 0, 0], ["Fe", "9d", 0.5499, 0, 0], ["B", "3b", 0, 0, 0.5], ["B", "9e", 0.4474, 0, 0.5], ["O", "9e", 0.5913, 0, 0.5], ["O", "9e", 0.8558, 0, 0.5], ["O", "18f", 0.0254, 0.2125, 0.1824]]}}, "values": {"volume_Å3_per_atom": 10.0, "density_g_per_cm3": 4.65, "band_gap_eV": 0.91, "least_direct_gap_eV": 0.96, "magnetic_order": "antiferromagnetic", "net_spin_moment_μB_per_formula_unit": 0.0, "largest_atomic_spin_moment_μB": 6.81}, "measured": ["Measured at 297 K: a = 9.520 Å and c = 7.544 Å (Klimin et al., Acta Crystallographica B, 2005; COD 2100206). The relaxed volume is 1.4% larger. In the measured cell, the relaxed fractional coordinates put every atom within 0.02 Å of its measured place."], "notes_on_the_results": {"notes": ["Relaxed GdFe₃(BO₃)₄: space group R32, 20 atoms in the primitive cell, 10.00 Å³ per atom, 4.65 g/cm³", "Neighbours: Gd has 6 O at 2.36 Å [distorted GdO₆ trigonal prism; 6 more O at 3.16 Å]. Fe has 6 O (2 at 1.97, 2 at 2.02 and 2 at 2.04 Å) [FeO₆ octahedron, angles 76 to 102°]. B1 and B2 have 3 O at 1.38 Å. O1 and O2 have 1 B at 1.38 Å and 2 Fe at 2.02 to 2.04 Å. O3 has 1 B at 1.38 Å, 1 Fe at 1.97 Å (B–O–Fe 131°) and 1 Gd at 2.36 Å. The shortest Fe–Fe distance is 3.19 Å and Gd–Fe 3.77 Å.", "Elemental O couldn't be calculated in AM05, so there is no formation energy.", "Magnetism: antiferromagnetic, with no net moment. Fe spins are opposed in all of the Fe–Fe pairs at 3.19 Å and in all at 4.37 Å. Gd spins are opposed in all of the Gd–Gd pairs at 6.07 Å and in none at 7.48 Å. The spins form alternating (001) layers, 2.5 Å apart. The moments within atomic spheres, whose radii are about 0.4 of each atom's shortest bond and so grow with it, are Gd ±6.81, Fe ±3.74, O3 ±0.07 μB.", "This is the lowest state found from ten collinear starts. On the structure relaxed from parallel spins, rougher runs with fewer k-points give the states these energies in meV per Gd or Fe atom, by the share of pairs that are opposed: this order (all of Fe–Fe at 3.19 Å, all at 4.39 Å and all of Fe–Gd at 3.78 Å), −70; all of Fe–Fe at 3.19 Å, all at 4.39 Å and none of Fe–Gd at 3.78 Å, −67; all of Fe–Fe at 3.19 Å, 1/3 at 4.39 Å and 2/3 of Fe–Gd at 3.78 Å, −64; Fe opposed to Gd (none of Fe–Fe at 3.19 Å, none at 4.39 Å and all of Fe–Gd at 3.78 Å), −4.8; parallel, 0. With each relaxed and with the full k-points, this state lies 70 meV per Gd or Fe atom below parallel spins. The list leaves out further states, from −56 up.", "Band gap (AM05): 0.91 eV, indirect. The least direct gap is 0.96 eV. That is in the zone of the magnetic cell, which is twice as large as the crystal's primitive cell and folds its bands."]}, "run_times": {"this_calculation": ["VASP, AM05 single point, 15 runs (spin-polarised): from 2.3 min (20 atoms, 4×4×4 k-mesh, light settings) to 60 min (40 atoms, 50 k-points) on 32 vCPUs, summing to 4.4 h.", "The learned potential PET-OMat, finite-difference Hessian to precondition DFT's relaxation, 2 runs: 8 s (40 atoms) and 12 s (20 atoms) on 4 vCPUs (AMD EPYC).", "VASP, AM05 relaxation, 2 runs (spin-polarised, 4 steps): 15 min (20 atoms, 54 k-points) and 33 min (40 atoms, 3×3×3 k-mesh) on 32 vCPUs (Intel Xeon).", "VASP, AM05 single point with band energies (40 atoms, 50 k-points, bands at 109 k-points, spin-polarised): 2.9 h on 32 vCPUs (AMD EPYC).", "Together these used 260 vCPU-hours."]}}